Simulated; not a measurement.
{"material": "amorphous Lu₀.₈Hf₀.₂O₁.₆ on Ge", "family": "amorphous insulators on silicon, germanium and other cubic channels", "design": {"channel": "Ge", "host": "Lu", "guest": "Hf", "share": 0.2, "nitrogen": 0}, "what": "one periodic stack of amorphous Lu₀.₈Hf₀.₂O₁.₆ and Ge(001), with two interfaces", "formula": "Hf9Lu36Ge88O88", "method": "A stack is periodic, with two abrupt interfaces on Ge(001), and has no native oxide, interlayer, hydrogen or fixed charge. The insulator has just enough extra anions to take the electrons of the faces' cut bonds. The insulator was melted and quenched between the faces by the learned potential PET-MAD, with every mass set to 25 u, under restraints that keep the channel whole, its back bonds free of anions, the anions apart and the film unpolarised. Then r²SCAN relaxed it for up to about eight steps at one k-point, with the channel's inner planes held, and lined up the two sides by the potentials at their atoms. The insulator's edges are medians over 6 cells of the glass alone, which PET-MAD quenched and r²SCAN relaxed. They are from PBE0 with 1/ε∞ of exact exchange, in one snapshot of PET-MAD's zero-point and 300 K vibrations. The channel's edges are HSE06's at r²SCAN's lattice, with the valence edge raised as spin–orbit coupling raises r²SCAN's. The code is our DFT code, but for the channel's lattice and spin–orbit shift and the glass's ε∞, which are VASP's.", "check_against_measurements": {"summary": "This method failed its check, against internal photoemission from one group on 12 channels and photoemission from seven groups on silicon. Between channels, a change in the insulator's conduction edge over the channel's valence edge was 0.68 eV off (root mean square), where 0.5 was allowed and predicting no change gives 0.70. A change of insulator was 0.69 eV off for electrons, against 0.64, and 0.87 for holes, against 0.92. Without silica, both were about twice as far off as predicting no change. Against internal photoemission, the conduction edges of insulators other than silica lay 0.5 eV too low on silicon, on average, and 0.5 eV too high on germanium. Barriers for holes were 0.7 eV too high on average, and Al₂O₃'s and HfO₂'s on silicon 0.9 to 2.3 eV too high. Nine of the alloy channels weren't compared, SiGe among them. The channel's gap, which the barrier for electrons subtracts, is unchecked, as are the density, the permittivity and the bonds.", "properties": {}}, "caveats": ["The potential feels no long-range field, and it sets where the ions near the interface end up, and so the interface's dipole. Melting eight pairs again in r²SCAN moved their mean barriers by up to 0.7 eV, and the standard errors leave that out.", "A stack has a gap if r²SCAN gives it over 0.3 eV at its one k-point. The others are averaged in, and the mean is unsound if they are the majority.", "By our own rule, a cell is partly crystallised if its cations' strongest Bragg peak is over half a perfect crystal's. Glassy ones have 0.15 to 0.4 of it, and some lie between.", "The hybrid's gaps of these glasses can miss those of real films by about 2 eV either way. Silica's is 9.9 eV against a measured 8.9 (Afanas'ev and Stesmans, 2000)."], "this_stack": {"electron_barrier_ev": 2.882, "hole_barrier_ev": 2.314, "r2scan_gap_at_one_k_point_ev": 0.968}, "mean_of_all_stacks": {"electron_barrier_ev": 2.73, "hole_barrier_ev": 2.466, "percent_with_a_gap": 100.0}, "partly_crystallised": false, "strongest_bragg_peak_of_the_cations": 0.261, "mean_atom_of_the_channel_faces": {"bonds_to_insulator_anions": 2.0, "bonds_to_insulator_cations": 0.0, "bonds_along_the_face": 0.0, "share_with_under_four_bonds": 0.0}, "largest_force_left_ev_angstrom": 0.075, "quench_ps": 14.1, "structure_from_learned_potential": {"lattice_angstrom": [[11.361, 0.0, 0.0], [0.0, 11.361, 0.0], [0.0, 0.0, 30.703]], "sites_fractional": [["Ge", 0.0325, 0.029, 0.475], ["Ge", 0.2483, 0.2518, 0.462], ["Ge", 0.0274, 0.5205, 0.4636], ["Ge", 0.2433, 0.7298, 0.4605], ["Ge", 0.5292, 0.0156, 0.4619], ["Ge", 0.7465, 0.2407, 0.4663], ["Ge", 0.5086, 0.5125, 0.4545], ["Ge", 0.7246, 0.7257, 0.4606], ["Ge", 0.1272, 0.3791, 0.4157], ["Ge", 0.3829, 0.1274, 0.4184], ["Ge", 0.1232, 0.8798, 0.4227], ["Ge", 0.3765, 0.6287, 0.4105], ["Ge", 0.6357, 0.3732, 0.4163], ["Ge", 0.8859, 0.1235, 0.4226], ["Ge", 0.631, 0.8755, 0.4144], ["Ge", 0.8795, 0.6255, 0.4188], ["Ge", 0.9998, 0.2503, 0.3719], ["Ge", 0.2513, 0.001, 0.3733], ["Ge", 0.0011, 0.7551, 0.3728], ["Ge", 0.2503, 0.4994, 0.3685], ["Ge", 0.504, 0.2519, 0.3709], ["Ge", 0.7592, 0.0039, 0.3717], ["Ge", 0.5029, 0.7563, 0.3683], ["Ge", 0.7559, 0.5022, 0.3709], ["Ge", 0.125, 0.125, 0.3238], ["Ge", 0.375, 0.375, 0.3238], ["Ge", 0.125, 0.625, 0.3238], ["Ge", 0.375, 0.875, 0.3238], ["Ge", 0.625, 0.125, 0.3238], ["Ge", 0.875, 0.375, 0.3238], ["Ge", 0.625, 0.625, 0.3238], ["Ge", 0.875, 0.875, 0.3238], ["Ge", 0.0, 0.0, 0.2775], ["Ge", 0.25, 0.25, 0.2775], ["Ge", 0.0, 0.5, 0.2775], ["Ge", 0.25, 0.75, 0.2775], ["Ge", 0.5, 0.0, 0.2775], ["Ge", 0.75, 0.25, 0.2775], ["Ge", 0.5, 0.5, 0.2775], ["Ge", 0.75, 0.75, 0.2775], ["Ge", 0.125, 0.375, 0.2313], ["Ge", 0.375, 0.125, 0.2313], ["Ge", 0.125, 0.875, 0.2313], ["Ge", 0.375, 0.625, 0.2313], ["Ge", 0.625, 0.375, 0.2313], ["Ge", 0.875, 0.125, 0.2313], ["Ge", 0.625, 0.875, 0.2313], ["Ge", 0.875, 0.625, 0.2313], ["Ge", 0.0, 0.25, 0.185], ["Ge", 0.25, 0.0, 0.185], ["Ge", 0.0, 0.75, 0.185], ["Ge", 0.25, 0.5, 0.185], ["Ge", 0.5, 0.25, 0.185], ["Ge", 0.75, 0.0, 0.185], ["Ge", 0.5, 0.75, 0.185], ["Ge", 0.75, 0.5, 0.185], ["Ge", 0.125, 0.125, 0.1388], ["Ge", 0.375, 0.375, 0.1388], ["Ge", 0.125, 0.625, 0.1388], ["Ge", 0.375, 0.875, 0.1388], ["Ge", 0.625, 0.125, 0.1388], ["Ge", 0.875, 0.375, 0.1388], ["Ge", 0.625, 0.625, 0.1388], ["Ge", 0.875, 0.875, 0.1388], ["Ge", 0.9975, 0.0005, 0.0909], ["Ge", 0.246, 0.2579, 0.0948], ["Ge", 0.9877, 0.5105, 0.0913], ["Ge", 0.2468, 0.7541, 0.0895], ["Ge", 0.4933, 0.0023, 0.0933], ["Ge", 0.748, 0.2586, 0.0913], ["Ge", 0.4999, 0.4976, 0.0911], ["Ge", 0.7474, 0.7551, 0.089], ["Ge", 0.1086, 0.3733, 0.0509], ["Ge", 0.3734, 0.1376, 0.0507], ["Ge", 0.1226, 0.8843, 0.0407], ["Ge", 0.3706, 0.6182, 0.0454], ["Ge", 0.6258, 0.3808, 0.0417], ["Ge", 0.871, 0.1295, 0.047], ["Ge", 0.6114, 0.8796, 0.0451], ["Ge", 0.8749, 0.6378, 0.0381], ["Ge", 0.0107, 0.2391, 0.0003], ["Ge", 0.2291, 0.0475, 0.0031], ["Ge", 0.0243, 0.7449, 0.9883], ["Ge", 0.2219, 0.4991, 0.0036], ["Ge", 0.5162, 0.2275, 0.0005], ["Ge", 0.7277, 0.0222, 0.0042], ["Ge", 0.5017, 0.7355, 0.9986], ["Ge", 0.7209, 0.5355, 0.9934], ["Lu", 0.5634, 0.5822, 0.5508], ["Hf", 0.4902, 0.6741, 0.8055], ["O", 0.2616, 0.7559, 0.6026], ["O", 0.9127, 0.4695, 0.6204], ["O", 0.3689, 0.3535, 0.8598], ["O", 0.567, 0.5527, 0.8465], ["O", 0.7799, 0.2688, 0.5207], ["O", 0.458, 0.7683, 0.6513], ["O", 0.5723, 0.0075, 0.5975], ["O", 0.9861, 0.1598, 0.7949], ["O", 0.1034, 0.7246, 0.7906], ["O", 0.9537, 0.3292, 0.957], ["O", 0.247, 0.7981, 0.8926], ["O", 0.7805, 0.9938, 0.8533], ["O", 0.6669, 0.9566, 0.7816], ["O", 0.579, 0.3847, 0.56], ["O", 0.7781, 0.8287, 0.6084], ["O", 0.6148, 0.617, 0.4797], ["Lu", 0.4102, 0.1168, 0.6227], ["Lu", 0.3095, 0.2446, 0.9104], ["Lu", 0.8559, 0.0175, 0.789], ["O", 0.4512, 0.5147, 0.6834], ["Hf", 0.6884, 0.8846, 0.556], ["O", 0.2966, 0.0777, 0.875], ["Lu", 0.7103, 0.0481, 0.6529], ["O", 0.431, 0.4797, 0.5023], ["O", 0.2044, 0.4388, 0.5861], ["O", 0.2187, 0.3534, 0.7688], ["O", 0.3537, 0.2685, 0.7005], ["O", 0.4177, 0.3194, 0.6223], ["Hf", 0.6677, 0.138, 0.8612], ["O", 0.7662, 0.7845, 0.5103], ["Lu", 0.2553, 0.1184, 0.7232], ["O", 0.0373, 0.789, 0.658], ["Lu", 0.8898, 0.1365, 0.5722], ["Lu", 0.6159, 0.1653, 0.5504], ["Lu", 0.2261, 0.6257, 0.5567], ["O", 0.5719, 0.1509, 0.6801], ["O", 0.0218, 0.9475, 0.8575], ["Lu", 0.5268, 0.3738, 0.8257], ["O", 0.0455, 0.6234, 0.5776], ["O", 0.7272, 0.2082, 0.6045], ["O", 0.7965, 0.0797, 0.7219], ["Lu", 0.087, 0.7689, 0.8587], ["O", 0.5582, 0.7634, 0.5702], ["O", 0.6708, 0.7172, 0.8068], ["O", 0.3102, 0.7595, 0.5115], ["Lu", 0.2262, 0.4424, 0.8285], ["O", 0.9839, 0.5737, 0.7211], ["O", 0.702, 0.4007, 0.6685], ["Lu", 0.1198, 0.106, 0.8403], ["O", 0.6286, 0.1285, 0.9808], ["O", 0.4496, 0.8242, 0.8365], ["O", 0.7588, 0.0344, 0.5398], ["O", 0.6158, 0.1461, 0.4758], ["Lu", 0.6096, 0.1291, 0.7514], ["O", 0.0977, 0.0008, 0.7069], ["Hf", 0.3977, 0.3682, 0.5589], ["O", 0.4272, 0.1891, 0.5547], ["O", 0.9751, 0.4562, 0.5109], ["Lu", 0.3825, 0.9206, 0.909], ["O", 0.6238, 0.8921, 0.688], ["Lu", 0.0607, 0.4283, 0.9084], ["Lu", 0.7092, 0.7974, 0.7421], ["Lu", 0.4036, 0.0312, 0.817], ["O", 0.896, 0.817, 0.7602], ["O", 0.7582, 0.4968, 0.9389], ["O", 0.0305, 0.2611, 0.572], ["Lu", 0.9647, 0.1418, 0.6969], ["O", 0.211, 0.4938, 0.6929], ["O", 0.4233, 0.7606, 0.9494], ["Lu", 0.1841, 0.1456, 0.5552], ["O", 0.3242, 0.0165, 0.961], ["O", 0.2588, 0.3036, 0.5163], ["O", 0.6978, 0.5849, 0.5981], ["O", 0.0402, 0.4657, 0.7967], ["Lu", 0.3671, 0.4368, 0.7376], ["O", 0.1406, 0.2944, 0.8738], ["Lu", 0.7443, 0.6107, 0.8647], ["O", 0.1448, 0.6324, 0.9785], ["Lu", 0.7388, 0.4001, 0.6033], ["O", 0.9028, 0.0793, 0.6376], ["O", 0.9161, 0.3377, 0.7302], ["O", 0.1604, 0.5695, 0.8778], ["Lu", 0.6402, 0.8715, 0.846], ["O", 0.8046, 0.512, 0.7836], ["O", 0.2361, 0.0717, 0.7897], ["Hf", 0.44, 0.873, 0.7045], ["O", 0.8975, 0.3934, 0.871], ["Hf", 0.0833, 0.4154, 0.7313], ["O", 0.1325, 0.1573, 0.976], ["O", 0.022, 0.0318, 0.5326], ["Hf", 0.9535, 0.6246, 0.7869], ["O", 0.5237, 0.1734, 0.8171], ["O", 0.5053, 0.7438, 0.7457], ["O", 0.5372, 0.3489, 0.7534], ["Lu", 0.1921, 0.9025, 0.641], ["O", 0.1456, 0.6167, 0.4842], ["O", 0.7357, 0.7774, 0.8932], ["Lu", 0.6361, 0.7274, 0.6404], ["O", 0.5207, 0.9491, 0.5136], ["O", 0.2815, 0.99, 0.5817], ["O", 0.2649, 0.7895, 0.699], ["Hf", 0.028, 0.4392, 0.5729], ["Lu", 0.5337, 0.3369, 0.6789], ["O", 0.6085, 0.6355, 0.9788], ["O", 0.3702, 0.542, 0.7961], ["Lu", 0.8706, 0.9067, 0.9067], ["Lu", 0.8873, 0.3245, 0.8007], ["O", 0.6555, 0.3181, 0.8745], ["Lu", 0.2396, 0.337, 0.6492], ["O", 0.2246, 0.1724, 0.6211], ["O", 0.4417, 0.018, 0.7481], ["O", 0.5426, 0.0107, 0.8787], ["Lu", 0.3979, 0.8602, 0.5614], ["O", 0.7925, 0.1592, 0.9096], ["O", 0.2344, 0.4394, 0.9495], ["O", 0.9233, 0.6637, 0.8493], ["O", 0.7495, 0.1889, 0.8036], ["O", 0.4467, 0.274, 0.954], ["Lu", 0.8068, 0.4938, 0.7124], ["Lu", 0.0766, 0.8139, 0.7256], ["Lu", 0.2773, 0.644, 0.925], ["O", 0.3379, 0.9995, 0.672], ["O", 0.8163, 0.9465, 0.9685], ["O", 0.1613, 0.1245, 0.4781], ["O", 0.0011, 0.7792, 0.9334], ["O", 0.7636, 0.6696, 0.6883], ["Lu", 0.9166, 0.6816, 0.6256], ["Hf", 0.7946, 0.329, 0.9156], ["O", 0.1136, 0.2622, 0.6958], ["Lu", 0.3293, 0.6358, 0.6562], ["O", 0.3973, 0.5563, 0.5831]]}, "structure_after_r2scan": {"lattice_angstrom": [[11.361, 0.0, 0.0], [0.0, 11.361, 0.0], [0.0, 0.0, 30.703]], "sites_fractional": [["Ge", 0.0328, 0.0253, 0.4719], ["Ge", 0.245, 0.2485, 0.4603], ["Ge", 0.0276, 0.516, 0.46], ["Ge", 0.2432, 0.7244, 0.4588], ["Ge", 0.5274, 0.0114, 0.4611], ["Ge", 0.7438, 0.2344, 0.466], ["Ge", 0.5093, 0.5077, 0.4531], ["Ge", 0.7241, 0.7214, 0.4608], ["Ge", 0.1282, 0.3762, 0.4136], ["Ge", 0.3825, 0.1256, 0.4185], ["Ge", 0.1244, 0.8756, 0.4218], ["Ge", 0.378, 0.6255, 0.41], ["Ge", 0.6367, 0.3695, 0.4163], ["Ge", 0.8842, 0.122, 0.4219], ["Ge", 0.631, 0.8722, 0.4147], ["Ge", 0.8785, 0.6244, 0.4182], ["Ge", 0.9986, 0.2486, 0.3707], ["Ge", 0.2509, 0.0007, 0.3726], ["Ge", 0.0003, 0.7537, 0.3717], ["Ge", 0.2507, 0.4989, 0.3674], ["Ge", 0.5037, 0.2499, 0.3704], ["Ge", 0.7577, 0.0015, 0.3711], ["Ge", 0.5025, 0.7552, 0.3678], ["Ge", 0.7544, 0.5006, 0.3702], ["Ge", 0.125, 0.125, 0.3238], ["Ge", 0.375, 0.375, 0.3238], ["Ge", 0.125, 0.625, 0.3238], ["Ge", 0.375, 0.875, 0.3238], ["Ge", 0.625, 0.125, 0.3238], ["Ge", 0.875, 0.375, 0.3238], ["Ge", 0.625, 0.625, 0.3238], ["Ge", 0.875, 0.875, 0.3238], ["Ge", 0.0, 0.0, 0.2775], ["Ge", 0.25, 0.25, 0.2775], ["Ge", 0.0, 0.5, 0.2775], ["Ge", 0.25, 0.75, 0.2775], ["Ge", 0.5, 0.0, 0.2775], ["Ge", 0.75, 0.25, 0.2775], ["Ge", 0.5, 0.5, 0.2775], ["Ge", 0.75, 0.75, 0.2775], ["Ge", 0.125, 0.375, 0.2313], ["Ge", 0.375, 0.125, 0.2313], ["Ge", 0.125, 0.875, 0.2313], ["Ge", 0.375, 0.625, 0.2313], ["Ge", 0.625, 0.375, 0.2313], ["Ge", 0.875, 0.125, 0.2313], ["Ge", 0.625, 0.875, 0.2313], ["Ge", 0.875, 0.625, 0.2313], ["Ge", 0.0, 0.25, 0.185], ["Ge", 0.25, 0.0, 0.185], ["Ge", 0.0, 0.75, 0.185], ["Ge", 0.25, 0.5, 0.185], ["Ge", 0.5, 0.25, 0.185], ["Ge", 0.75, 0.0, 0.185], ["Ge", 0.5, 0.75, 0.185], ["Ge", 0.75, 0.5, 0.185], ["Ge", 0.125, 0.125, 0.1388], ["Ge", 0.375, 0.375, 0.1388], ["Ge", 0.125, 0.625, 0.1388], ["Ge", 0.375, 0.875, 0.1388], ["Ge", 0.625, 0.125, 0.1388], ["Ge", 0.875, 0.375, 0.1388], ["Ge", 0.625, 0.625, 0.1388], ["Ge", 0.875, 0.875, 0.1388], ["Ge", 0.9999, 0.9968, 0.0914], ["Ge", 0.2484, 0.255, 0.0952], ["Ge", 0.989, 0.5081, 0.0923], ["Ge", 0.2471, 0.7517, 0.0901], ["Ge", 0.4959, 0.9989, 0.0937], ["Ge", 0.7501, 0.2546, 0.0921], ["Ge", 0.4999, 0.4963, 0.0924], ["Ge", 0.7484, 0.7532, 0.0895], ["Ge", 0.1075, 0.3681, 0.0521], ["Ge", 0.3745, 0.1323, 0.0513], ["Ge", 0.1229, 0.8783, 0.0403], ["Ge", 0.3684, 0.6134, 0.0464], ["Ge", 0.6222, 0.3734, 0.0441], ["Ge", 0.8705, 0.122, 0.0477], ["Ge", 0.6117, 0.8749, 0.0447], ["Ge", 0.874, 0.6314, 0.0391], ["Ge", 0.0105, 0.2317, 0.0022], ["Ge", 0.2325, 0.0401, 0.0039], ["Ge", 0.0238, 0.7348, 0.9895], ["Ge", 0.2188, 0.4933, 0.0053], ["Ge", 0.5145, 0.2232, 0.0008], ["Ge", 0.7284, 0.0161, 0.0038], ["Ge", 0.5007, 0.7266, 1.0], ["Ge", 0.7182, 0.5248, 0.9981], ["Lu", 0.5627, 0.5743, 0.5499], ["Hf", 0.4761, 0.6622, 0.8054], ["O", 0.2549, 0.7451, 0.6011], ["O", 0.912, 0.4582, 0.614], ["O", 0.365, 0.3344, 0.8614], ["O", 0.5544, 0.5407, 0.8464], ["O", 0.7772, 0.2618, 0.5204], ["O", 0.4505, 0.7521, 0.6514], ["O", 0.5637, 0.9981, 0.5961], ["O", 0.9764, 0.1448, 0.7978], ["O", 0.0925, 0.7156, 0.7893], ["O", 0.9505, 0.3124, 0.9578], ["O", 0.2403, 0.7822, 0.896], ["O", 0.7728, 0.9805, 0.853], ["O", 0.6511, 0.9495, 0.7824], ["O", 0.5755, 0.3746, 0.5602], ["O", 0.7689, 0.8232, 0.6085], ["O", 0.6145, 0.6118, 0.4786], ["Lu", 0.4045, 0.1091, 0.6234], ["Lu", 0.3051, 0.2223, 0.9114], ["Lu", 0.8444, 0.0066, 0.7877], ["O", 0.4372, 0.5024, 0.6834], ["Hf", 0.6803, 0.878, 0.5561], ["O", 0.2897, 0.0597, 0.8741], ["Lu", 0.7027, 0.0377, 0.6516], ["O", 0.4333, 0.4718, 0.5007], ["O", 0.1988, 0.4326, 0.5859], ["O", 0.209, 0.3335, 0.7687], ["O", 0.3451, 0.2547, 0.699], ["O", 0.4095, 0.3117, 0.6213], ["Hf", 0.6601, 0.1247, 0.8608], ["O", 0.7623, 0.7757, 0.5114], ["Lu", 0.2479, 0.1029, 0.7226], ["O", 0.0241, 0.7705, 0.6544], ["Lu", 0.8851, 0.1268, 0.5697], ["Lu", 0.6081, 0.159, 0.5498], ["Lu", 0.2239, 0.6174, 0.5543], ["O", 0.5616, 0.1419, 0.6775], ["O", 0.0178, 0.9301, 0.86], ["Lu", 0.5196, 0.3594, 0.8254], ["O", 0.0407, 0.6137, 0.5706], ["O", 0.7228, 0.1978, 0.6033], ["O", 0.7839, 0.0717, 0.7202], ["Lu", 0.0843, 0.7539, 0.8593], ["O", 0.5522, 0.754, 0.5697], ["O", 0.6562, 0.7047, 0.8046], ["O", 0.3073, 0.7537, 0.5101], ["Lu", 0.2224, 0.4202, 0.8296], ["O", 0.9683, 0.5579, 0.7241], ["O", 0.6985, 0.3923, 0.6685], ["Lu", 0.1127, 0.0877, 0.8411], ["O", 0.6302, 0.1267, 0.9827], ["O", 0.4369, 0.8107, 0.8381], ["O", 0.7511, 0.0265, 0.538], ["O", 0.6103, 0.144, 0.4751], ["Lu", 0.5984, 0.1196, 0.7498], ["O", 0.0879, 0.9865, 0.7042], ["Hf", 0.3941, 0.3619, 0.5581], ["O", 0.4168, 0.1795, 0.554], ["O", 0.9748, 0.4437, 0.5055], ["Lu", 0.3762, 0.9074, 0.9087], ["O", 0.6118, 0.8833, 0.6872], ["Lu", 0.0555, 0.4132, 0.9096], ["Lu", 0.6973, 0.7923, 0.7418], ["Lu", 0.3963, 0.0148, 0.8151], ["O", 0.8827, 0.8293, 0.7568], ["O", 0.7524, 0.4723, 0.9459], ["O", 0.0286, 0.2494, 0.5679], ["Lu", 0.9554, 0.1261, 0.6951], ["O", 0.1971, 0.4793, 0.6938], ["O", 0.4217, 0.7511, 0.951], ["Lu", 0.1852, 0.1353, 0.5533], ["O", 0.3222, 0.0177, 0.9593], ["O", 0.2543, 0.3017, 0.5142], ["O", 0.7013, 0.5785, 0.5972], ["O", 0.037, 0.447, 0.7991], ["Lu", 0.3559, 0.421, 0.7372], ["O", 0.1368, 0.2766, 0.8768], ["Lu", 0.7367, 0.5938, 0.8571], ["O", 0.1452, 0.6265, 0.9802], ["Lu", 0.737, 0.3898, 0.6031], ["O", 0.8965, 0.0675, 0.6353], ["O", 0.9038, 0.3247, 0.7332], ["O", 0.1593, 0.5528, 0.878], ["Lu", 0.6305, 0.8582, 0.8459], ["O", 0.7968, 0.5008, 0.7906], ["O", 0.2257, 0.0534, 0.7892], ["Hf", 0.4281, 0.8613, 0.7029], ["O", 0.8922, 0.3815, 0.873], ["Hf", 0.0734, 0.3963, 0.7316], ["O", 0.1326, 0.1495, 0.9792], ["O", 0.0187, 0.0228, 0.5289], ["Hf", 0.9573, 0.6006, 0.7896], ["O", 0.5141, 0.1603, 0.8169], ["O", 0.4848, 0.7388, 0.747], ["O", 0.5314, 0.3377, 0.7519], ["Lu", 0.18, 0.8916, 0.6389], ["O", 0.1465, 0.6096, 0.481], ["O", 0.7291, 0.7587, 0.8904], ["Lu", 0.6303, 0.7176, 0.6411], ["O", 0.5148, 0.9423, 0.5121], ["O", 0.2703, 0.978, 0.5801], ["O", 0.2518, 0.7782, 0.6968], ["Hf", 0.0272, 0.4257, 0.5675], ["Lu", 0.5271, 0.3297, 0.6773], ["O", 0.6101, 0.6279, 0.9822], ["O", 0.3604, 0.5245, 0.7967], ["Lu", 0.8627, 0.8866, 0.9054], ["Lu", 0.878, 0.3072, 0.8036], ["O", 0.6515, 0.3082, 0.8735], ["Lu", 0.2297, 0.3261, 0.648], ["O", 0.2169, 0.1629, 0.6197], ["O", 0.4291, 0.01, 0.7459], ["O", 0.5353, 0.9977, 0.8794], ["Lu", 0.3927, 0.8531, 0.561], ["O", 0.7812, 0.1459, 0.91], ["O", 0.2298, 0.4312, 0.952], ["O", 0.921, 0.6531, 0.8502], ["O", 0.7388, 0.1779, 0.8031], ["O", 0.4454, 0.2661, 0.9538], ["Lu", 0.7889, 0.4832, 0.7178], ["Lu", 0.0561, 0.8013, 0.7227], ["Lu", 0.2784, 0.6265, 0.9255], ["O", 0.3272, 0.9868, 0.6697], ["O", 0.8118, 0.9389, 0.9669], ["O", 0.1624, 0.1181, 0.4752], ["O", 0.9946, 0.7641, 0.935], ["O", 0.7368, 0.6541, 0.6943], ["Lu", 0.9101, 0.6673, 0.6157], ["Hf", 0.7862, 0.315, 0.9166], ["O", 0.1017, 0.2486, 0.6949], ["Lu", 0.3167, 0.6249, 0.656], ["O", 0.3947, 0.5461, 0.5806]]}, "definitions": "The barrier for holes is the channel's valence edge less the insulator's, and that for electrons is the insulator's conduction edge less the channel's. By our own rule, the glass's valence edge passes over one filled level for every 20 anions, which in oxides usually puts it 0.2 to 0.7 eV under the highest, and with nitrogen can put it further. Its conduction edge passes over up to as many empty levels that are spread over fewer than ten atoms.", "run_times": ["r²SCAN and HSE06 on the channel's crystal in our DFT code (8 atoms): 44 s on 16 vCPUs (Intel Xeon).", "melt, quench and vibrations of the glass with PET-MAD, 6 runs (104 atoms): 2,492 to 2,646 s each on 4 vCPUs (AMD EPYC).", "r²SCAN relaxation of the glass in our DFT code, 6 runs (104 atoms): 141 to 782 s each on 16 vCPUs (AMD EPYC, Intel Xeon).", "levels of the glass in our DFT code, once with HSE06 and twice with dielectric-dependent PBE0, 6 runs (104 atoms): 577 to 1,160 s each on 16 vCPUs (AMD EPYC, Intel Xeon).", "melt and quench of the insulator on the channel with PET-MAD, 10 runs (221 atoms): 728 to 1,458 s each on 16 vCPUs (AMD EPYC, Intel Xeon).", "r²SCAN relaxation of the stack in our DFT code, 10 runs (221 atoms): 308 to 902 s each on 16 vCPUs (AMD EPYC, Intel Xeon)."]}